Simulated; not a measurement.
{"subject": "A step of wet etching: the Ti–N bond of TiF₃–NH₂, attacked in water by water, with 3 further water molecules", "context": "The cluster is a free molecule that stands for one site of the oxidised surface of a nitride of Ti, with no lattice to hold it. A metal starts with at most four neighbours here, fewer than it has in many solids, and so may react far more easily than its film. Its levels include its uptake of water, which is taken to be fast, so they aren't like for like with a nonmetal's. It can take up only the case's own few waters, which it shares with any second metal, so it may still have too few. The etchant is met in rinses and every aqueous bath. Clusters and etchants are crossed systematically, so this needn't be a workable etch, and one step's rate isn't a film's etch rate.", "cluster_smiles": "[F][Ti:1]([F])([F])[NH2:2]", "etchant_smiles": "[OH2:3]", "numbered_atoms": "1 is the centre, 2 leaves it, and 3 or an atom like it attacks. Protons on N, O, S and halogens are free to move, so the names are of the starting forms.", "total_charge": 0, "method": {"search": "A learned potential (OrbMol-v2), with a correction for the solvent that we fitted to DFT, searched at random for the complexes, intermediates and saddles, with protons passing directly or by way of the other molecules. It kept only paths on which the named etchant breaks the named bond, though a water may bind the centre too, and which leave the cluster's other bonds whole. So an attack by another of the molecules, on another bond or on a capping group may be faster. Most of that search ran on a quicker network that we taught to copy the potential, which then refined the lowest. A second search tried more of the waters on each metal, and other ways of sharing them and their protons, at the minima and saddles of the likelier paths, and a third did so again at those that then seemed to decide the barrier. DFT converged those that seemed clearly lower, and ωB97M-V chose among them. B3LYP-D4 binds each of a metal's ligands about 10 kJ/mol more weakly than ωB97M-V. That, and its liking for H₃O⁺, were then allowed for in choosing those forms, the paths and the side wells. All structures are closed shells, so no path by way of radicals, or of the solid's own electrons and holes, was searched.", "structures_and_vibrations": "B3LYP-D4 in PySCF, in a C-PCM continuum of water with SMD's radii (but at least 2 Å for metals), then converged the lowest candidates, followed each saddle downhill to both its ends by relaxations in short steps, and gave the vibrations, by differences of its forces. Its basis is def2-SVP on H to F, and def2-TZVP on heavier atoms without the main groups' f functions, with diffuse functions on N, chalcogens and halogens. Every structure, vibration and energy here is from DFT or beyond. ", "energies": "Final energies are single points by PySCF, in the def2-TZVPD basis with density fitting, in SMD's continuum of water at 25 °C, with SMD18's radii for Br and I and at least 2 Å for each metal. Elements past Kr have def2's scalar-relativistic core potentials, and there is no other relativity, no spin–orbit coupling and no counterpoise correction. The second continuum is C-PCM, with 1.2 times the van der Waals radii (1.32 Å for H, and at least 2.4 Å for metals) and no surface tensions. The values in a vacuum are on the same structures. There most ions with two or more negative charges don't bind their last electrons, which only the basis holds in. CCSD(T) is a composite estimate of its basis limit in a vacuum, with ωB97M-V's solvation energy added: Hartree–Fock in quadruple zeta, MP2's correlation extrapolated from triple and quadruple zeta (both by PySCF), and Psi4's DLPNO-CCSD(T) less its local MP2 in triple zeta, with its normal cut-offs, but for a tight one on pairs and looser ones on triples. The bases are jun-cc-pV(n+d)Z for H, B to F and Al to Cl, cc-pwCVnZ for the d block, and aug-cc-pwCVnZ less its highest diffuse shell for the heavier p block, with core potentials from Cu on. The d block's outer cores and the heavier p block's d shells are correlated, and other cores are frozen. On 14 small reactions of ours, the local approximation was 0.014 eV (0.6% of their mean size) from canonical CCSD(T) on average, and at most 0.04 eV (3%), and bound every complex a little too weakly.", "charges_and_bond_orders": "Charges, Wiberg's bond orders (both in intrinsic atomic orbitals) and frontier levels are ωB97M-V's in SMD. Atoms are numbered by their lines in that point's own structure, and angles are in degrees.", "free_energies": "A free energy adds to each method's energy the zero-point and thermal terms of a rigid rotor and harmonic oscillator, with Grimme's free-rotor entropy for soft modes, at 1 mol/L. Each state is the lowest arrangement that was found for it, with no symmetry number or entropy of conformers, so values are for one bond. Changes of conformer and of hydrogen bonds, the moves of protons away from an intermediate's centre or within the reactants' and products' complexes, and a metal's uptake of water are all taken to be fast.", "barriers_and_rates": "The barrier is the largest rise in free energy along the path, from the separate reactants, their complex, or any intermediate that is reached before that rise's top. B3LYP-D4, with estimated thermal terms, judges which minima off the path are so reached. But where such a minimum seemed deep enough to raise the barrier, and its way in lay within about 30 kJ/mol of that top, ωB97M-V at 25 °C settles it for all methods. Every method's barrier is along the path that is lowest by ωB97M-V, which needn't be its own lowest. Rates are Eyring's, with no tunnelling or recrossing. The continuum is that of pure water at 25 °C at every temperature, which is a rough stand-in for a hot or concentrated bath, and its own entropy is counted in the energy. Bringing molecules together costs a gas's entropy here, so a barrier from the separate reactants probably grows too fast with temperature, by roughly 15 kJ/mol in 100 K, and these rates give no reliable activation energy."}, "known_errors": "These calculations missed their check against measurements, in every method. On 31 measured rates of molecules in water, ωB97M-V's barriers are 13 kJ/mol (17%) off on average, which is over a hundredfold in rate. It orders 49 of 53 clearly different pairs of molecules' rates rightly, but its differences are about as far off as the measured ones are large. Against 19 etch rates of Si, Ge and their compounds, each taken as one site's barrier, it's 27 kJ/mol (30%) off, and orders only 16 of 21 clear pairs rightly, so it doesn't predict selectivities. Its 22 activation energies are 30 kJ/mol (51%) too low on average. No molecule tested an oxidation, fluoride's attack on Si, or any bond of Si or Ge but Si–O, and nothing tested HfO₂, ZrO₂, a low-k film or any III–V compound but AlN. For metals, ωB97M-V's barriers are 15 kJ/mol (29%) too low on average for eight exchanges on dissolved Al and Ga. Against nine etch rates of metals' oxides they are 44 (54%) too low, and order only 8 of 14 clear pairs rightly. In our own tests, three new searches in place of the one, with an earlier and less thorough way of following them up, moved 102 barriers by 4 kJ/mol (6%) on average, 13 of them by over 10, and by at most 26. Converging and vibrating the structures again in a triple-zeta basis on every atom moved 21 smaller cases' barriers by 1.2 kJ/mol (1.4%) on average, and by at most 4. The forces leave out the grid's response. Adding it, on a finer grid, moved 34 structures' free energies by 0.3 kJ/mol on average (0.4% of a typical barrier), and by at most 3.", "separate_reactants": {"about": "The zero of every level is the cluster alone at 1 mol/L, and the etchant together with its waters at 13.8 mol/L, which is pure water's 55.3 shared among such clusters, each in the continuum. Its metal has taken up no more water there, so the other levels include any that it then binds.", "cluster": {"centre": "Ti2", "centre's_charge": 1.67, "centre's_neighbours": [{"atoms": "Ti2–N1", "group": "NH₂, which leaves", "length_ang": 1.842, "bond_order": 1.2, "charge": -0.86, "hydrogen_bonds_accepted": 0}, {"atoms": "Ti2–F3", "group": "F", "length_ang": 1.781, "bond_order": 0.84, "charge": -0.48, "hydrogen_bonds_accepted": 0, "angle_from_the_leaving_atom": 108}, {"atoms": "Ti2–F4", "group": "F", "length_ang": 1.782, "bond_order": 0.84, "charge": -0.48, "hydrogen_bonds_accepted": 0, "angle_from_the_leaving_atom": 108}, {"atoms": "Ti2–F5", "group": "F", "length_ang": 1.799, "bond_order": 0.78, "charge": -0.51, "hydrogen_bonds_accepted": 0, "angle_from_the_leaving_atom": 109}], "highest_filled_eV": -10.51, "lowest_empty_eV": 0.064}, "etchant_with_its_waters": {"molecules": "4 H₂O", "highest_filled_eV": -11.552}}, "mechanism": "hydrolysis, in which the metal's uptake of water isn't counted as a step of its own", "lowest_path_found": [{"point": "the reactants' complex", "molecules": "TiH₆NO₂F₃ + 2 H₂O", "free_energy_at_25_C_kJ_per_mol": {"ωB97M-V": -106.2, "PBE0-D3(BJ)": -96.0, "r²SCAN-D4": -110.9, "LC-ωPBE-D3(BJ)": -102.7, "CCSD(T)": -109.0, "ωB97M-V in C-PCM": -112.3}, "energy_without_thermal_terms_by_ωB97M-V_kJ_per_mol": -162.8, "centre": "Ti2", "centre's_charge": 1.58, "centre's_neighbours": [{"atoms": "Ti2–N5", "group": "NH₃, which leaves", "length_ang": 2.222, "bond_order": 0.36, "charge": -0.79, "hydrogen_bonds_accepted": 0}, {"atoms": "Ti2–F1", "group": "F", "length_ang": 1.842, "bond_order": 0.71, "charge": -0.55, "hydrogen_bonds_accepted": 0, "angle_from_the_leaving_atom": 166}, {"atoms": "Ti2–F3", "group": "F", "length_ang": 1.878, "bond_order": 0.61, "charge": -0.56, "hydrogen_bonds_accepted": 1, "angle_from_the_leaving_atom": 83}, {"atoms": "Ti2–F4", "group": "F", "length_ang": 1.843, "bond_order": 0.71, "charge": -0.55, "hydrogen_bonds_accepted": 0, "angle_from_the_leaving_atom": 85}, {"atoms": "Ti2–O7", "group": "OH", "length_ang": 1.766, "bond_order": 1.21, "charge": -0.71, "hydrogen_bonds_accepted": 0, "angle_from_the_leaving_atom": 91}, {"atoms": "Ti2–O9", "group": "OH₂", "length_ang": 2.358, "bond_order": 0.19, "charge": -0.74, "hydrogen_bonds_accepted": 0, "angle_from_the_leaving_atom": 80}]}, {"point": "saddle 1", "what": "Between the two ends of its descents, Ti2–N5 breaks.", "unstable_mode_per_cm": "168i", "that_mode_mostly_changes": ["Ti2–N5"], "free_energy_at_25_C_kJ_per_mol": {"ωB97M-V": -55.9, "PBE0-D3(BJ)": -50.2, "r²SCAN-D4": -64.9, "LC-ωPBE-D3(BJ)": -52.9, "CCSD(T)": -57.2, "ωB97M-V in C-PCM": -63.5}, "energy_without_thermal_terms_by_ωB97M-V_kJ_per_mol": -112.1, "centre": "Ti2", "centre's_charge": 1.6, "centre's_neighbours": [{"atoms": "Ti2–N5", "group": "NH₃, which leaves", "length_ang": 2.994, "bond_order": 0.07, "charge": -0.85, "hydrogen_bonds_accepted": 1}, {"atoms": "Ti2–F1", "group": "F", "length_ang": 1.833, "bond_order": 0.73, "charge": -0.54, "hydrogen_bonds_accepted": 0, "angle_from_the_leaving_atom": 96}, {"atoms": "Ti2–F3", "group": "F", "length_ang": 1.836, "bond_order": 0.7, "charge": -0.56, "hydrogen_bonds_accepted": 0, "angle_from_the_leaving_atom": 74}, {"atoms": "Ti2–F4", "group": "F", "length_ang": 1.839, "bond_order": 0.7, "charge": -0.56, "hydrogen_bonds_accepted": 0, "angle_from_the_leaving_atom": 74}, {"atoms": "Ti2–O7", "group": "OH", "length_ang": 1.757, "bond_order": 1.22, "charge": -0.71, "hydrogen_bonds_accepted": 0, "angle_from_the_leaving_atom": 159}, {"atoms": "Ti2–O9", "group": "OH₂", "length_ang": 2.123, "bond_order": 0.34, "charge": -0.73, "hydrogen_bonds_accepted": 0, "angle_from_the_leaving_atom": 63}]}, {"point": "the products' complex", "molecules": "TiH₂O₂F₃⁻ + NH₄⁺ + 2 H₂O", "free_energy_at_25_C_kJ_per_mol": {"ωB97M-V": -105.3, "PBE0-D3(BJ)": -103.0, "r²SCAN-D4": -113.1, "LC-ωPBE-D3(BJ)": -107.2, "CCSD(T)": -123.1, "ωB97M-V in C-PCM": -108.3}, "energy_without_thermal_terms_by_ωB97M-V_kJ_per_mol": -172.7, "centre": "Ti2", "centre's_charge": 1.52, "centre's_neighbours": [{"atoms": "Ti2–N5", "group": "NH₄, which leaves", "length_ang": 3.911, "bond_order": 0, "charge": -0.62, "hydrogen_bonds_accepted": 0}, {"atoms": "Ti2–F1", "group": "F", "length_ang": 1.865, "bond_order": 0.65, "charge": -0.59, "hydrogen_bonds_accepted": 0}, {"atoms": "Ti2–F3", "group": "F", "length_ang": 1.902, "bond_order": 0.55, "charge": -0.59, "hydrogen_bonds_accepted": 1}, {"atoms": "Ti2–F4", "group": "F", "length_ang": 1.87, "bond_order": 0.63, "charge": -0.6, "hydrogen_bonds_accepted": 0}, {"atoms": "Ti2–O7", "group": "O", "length_ang": 1.669, "bond_order": 1.7, "charge": -0.77, "hydrogen_bonds_accepted": 1}, {"atoms": "Ti2–O9", "group": "OH₂", "length_ang": 2.145, "bond_order": 0.31, "charge": -0.74, "hydrogen_bonds_accepted": 0}]}], "barrier": {"at_25_C_kJ_per_mol": {"ωB97M-V": 50.3, "PBE0-D3(BJ)": 45.8, "r²SCAN-D4": 46.0, "LC-ωPBE-D3(BJ)": 49.7, "CCSD(T)": 51.7, "ωB97M-V in C-PCM": 48.8}, "range_over_the_methods_kJ_per_mol": 5.9, "that_range_as_percent_of_ωB97M-V's_barrier": 12, "by_ωB97M-V_it_runs": "from the reactants' complex to saddle 1", "its_parts_by_ωB97M-V_kJ_per_mol": {"energy_in_a_vacuum": 78.5, "the_continuum": -27.9, "zero_point_energy": -2.5, "thermal_enthalpy": -2.1, "minus_T_times_entropy": 4.3}, "the_same_rise_by_the_structures'_B3LYP-D4_kJ_per_mol": 44.2}, "rates": [{"celsius": 25, "barrier_by_ωB97M-V_kJ_per_mol": 50.3, "log10_of_the_rate_per_second_in_pure_water": {"ωB97M-V": 4.0, "PBE0-D3(BJ)": 4.8, "r²SCAN-D4": 4.7, "LC-ωPBE-D3(BJ)": 4.1, "CCSD(T)": 3.7, "ωB97M-V in C-PCM": 4.2}}, {"celsius": 80, "barrier_by_ωB97M-V_kJ_per_mol": 51.2, "log10_of_the_rate_per_second_in_pure_water": {"ωB97M-V": 5.3, "PBE0-D3(BJ)": 6.0, "r²SCAN-D4": 5.9, "LC-ωPBE-D3(BJ)": 5.4, "CCSD(T)": 5.1, "ωB97M-V in C-PCM": 5.5}}, {"celsius": 160, "barrier_by_ωB97M-V_kJ_per_mol": 52.7, "log10_of_the_rate_per_second_in_pure_water": {"ωB97M-V": 6.6, "PBE0-D3(BJ)": 7.1, "r²SCAN-D4": 7.1, "LC-ωPBE-D3(BJ)": 6.7, "CCSD(T)": 6.4, "ωB97M-V in C-PCM": 6.8}}], "net_reaction": {"about": "That bond's reaction with the neutral reagent, between separate molecules in the continuum with no explicit water, each at 1 mol/L but for water, which is pure. Against eight measured equilibria, ωB97M-V's net reactions are 28 kJ/mol (109%) too favourable for the four in which HF replaces a borate's OH, and 6 (47%) off on average for the rest.", "smiles": "O + [NH2][Ti]([F])([F])[F] >> N + [OH][Ti]([F])([F])[F]", "free_energy_at_25_C_kJ_per_mol": {"ωB97M-V": -52.6, "PBE0-D3(BJ)": -50.9, "r²SCAN-D4": -56.4, "LC-ωPBE-D3(BJ)": -54.0, "CCSD(T)": -49.8, "ωB97M-V in C-PCM": -54.3}, "energy_without_thermal_terms_by_ωB97M-V_kJ_per_mol": -44.9}, "starts_in_the_search": 12189, "series": ["MF₃–NH₂, in which what changes is the element M", "TiF₃–NH₂ with each etchant"], "structures_ang": {"the separate cluster": ["N 1.036 0.097 -0.439", "Ti -0.671 -0.037 0.241", "F -1.174 1.593 0.752", "F -1.703 -0.790 -1.002", "F -0.643 -1.096 1.694", "H 1.429 -0.546 -1.132", "H 1.726 0.779 -0.114"], "the reactants' complex": ["F 0.363 1.113 2.721", "Ti 0.753 0.331 1.099", "F -1.009 -0.271 0.848", "F 2.555 0.182 1.450", "N 1.170 -1.071 -0.573", "O -2.096 -0.244 -1.650", "O 0.741 1.708 -0.005", "O -0.790 2.104 -2.090", "O 0.773 -1.718 2.267", "H 1.186 -2.041 -0.250", "H 2.076 -0.884 -1.010", "H 0.461 -1.010 -1.309", "H -3.065 -0.232 -1.628", "H -1.816 -0.327 -0.714", "H -1.390 2.858 -1.982", "H 0.154 1.918 -0.803", "H -1.363 1.298 -2.017", "H 1.388 -1.749 3.017", "H -0.092 -1.967 2.631"], "saddle 1": ["F 1.152 -1.934 -2.335", "Ti 0.443 -1.239 -0.794", "F 0.384 0.440 -1.535", "F 1.373 -2.468 0.210", "N 2.949 0.149 0.078", "O -1.549 1.723 0.993", "O -1.232 -1.769 -0.775", "O -3.101 0.026 -0.572", "O 0.355 -0.191 1.050", "H -3.881 -0.276 -0.080", "H 3.262 -0.264 -0.805", "H 3.128 1.153 -0.006", "H -1.309 2.551 0.546", "H -1.895 1.993 1.859", "H -2.657 0.681 0.016", "H -2.011 -1.113 -0.720", "H 3.589 -0.204 0.794", "H 1.278 0.166 1.013", "H -0.277 0.577 1.061"], "the products' complex": ["F -0.742 -2.493 -2.765", "Ti 0.349 -1.457 -1.662", "F -0.888 -0.016 -1.755", "F 1.899 -2.149 -2.448", "N -0.761 -0.748 2.020", "O -1.582 1.419 0.378", "O 0.207 -2.127 -0.140", "O 1.097 1.915 0.615", "O 1.691 0.174 -1.293", "H -1.198 0.095 1.596", "H -1.460 -1.280 2.549", "H -0.005 -0.464 2.651", "H -1.476 0.951 -0.484", "H -2.343 2.011 0.285", "H 1.366 2.817 0.383", "H -0.371 -1.339 1.235", "H 0.111 1.920 0.592", "H 1.483 0.847 -0.576", "H 2.622 -0.077 -1.181"]}, "run_times": ["search by a learned potential (OrbMol-v2) plus a model of solvation, 5 runs (12 to 19 atoms): 147 to 770 s each on 16 vCPUs (AMD EPYC, Intel Xeon).", "convergence of saddles, with the descents to their ends, by B3LYP-D4 in C-PCM water, in PySCF (19 atoms): 365 s on 8 vCPUs (AMD EPYC).", "relaxation of the lowest candidates by B3LYP-D4 in C-PCM water, in PySCF, 2 runs (19 atoms): 257 to 367 s each on 8 vCPUs (AMD EPYC).", "vibrations by B3LYP-D4 in C-PCM water, in PySCF, 3 runs (19 atoms): 330 to 426 s each on 16 vCPUs (AMD EPYC, Intel Xeon).", "def2-TZVPD single points in PySCF, in four functionals in SMD water, and in ωB97M-V also in C-PCM and a vacuum, 8 runs (3 to 19 atoms): 14 to 489 s each on 4 vCPUs (AMD EPYC, Intel Xeon).", "search by a learned potential (OrbMol-v2) plus a model of solvation, 4 runs (3 to 7 atoms): 10 to 135 s each on 4 vCPUs (AMD EPYC).", "relaxation of the lowest candidates by B3LYP-D4 in C-PCM water, in PySCF, 5 runs (3 to 12 atoms): 17 to 133 s each on 4 vCPUs (AMD EPYC, Intel Xeon).", "vibrations by B3LYP-D4 in C-PCM water, in PySCF, 5 runs (3 to 12 atoms): 7 to 235 s each on 4 vCPUs (AMD EPYC, Intel Xeon)."]}